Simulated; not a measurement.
{"formula": "MoCo3Ga2", "space_group": "P4/mmm", "property": "altermagnetism and spin splitting", "method": {"name": "r²SCAN", "program": "dft", "known_error": "Its classing of a given order agreed with a second analysis for all 137 antiferromagnets in our tests, so it is as sure as the calculated order and structure."}, "notes": ["The remaining notes are on the crystal's structure and ground state.", "r²SCAN puts the magnetic metals Cr, Fe and Co too low in energy beside many of their compounds, so one that has been made can seem unstable, most of all where that element is among its competing phases.", "r²SCAN can give a metal moments that are too large, or that the real one lacks, and can choose the wrong order."], "structure": {"cell": {"a": 2.783, "c": 9.476}, "sites": [["Mo", "1a", 0, 0, 0], ["Co", "1d", 0.5, 0.5, 0.5], ["Co", "2h", 0.5, 0.5, 0.1813], ["Ga", "2g", 0, 0, 0.3425]], "relaxed_in": "r²SCAN", "starting_structure": "a calculated one from the Alexandria database"}, "values": {"is_altermagnet": false, "largest_spin_moment_within_a_sphere_μB": 1.35}, "ground_state": {"method": "r²SCAN", "program": "dft", "energy_above_hull_meV_per_atom": 49, "magnetic_order": "antiferromagnetic"}, "notes_on_the_results": {"notes": ["In the calculated order, spins are opposed in all of the Co1–Co1 pairs at 2.78 Å and in all of the Co2–Co2 pairs at 2.78 Å. An element's sites are numbered as they come in the structure. The real crystal's pattern can be another.", "It isn't an altermagnet, since a translation takes one spin's atoms to the other's, which makes the two spins' bands the same at every k-point. None of the orders that were searched is one."]}}